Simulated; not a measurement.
{"formula": "AgMgBr4", "space_group": "P-1", "property": "relaxed structure and formation energy", "method": {"name": "r²SCAN+rVV10", "program": "dft", "known_error": "On layered crystals in our tests, it missed measured formation enthalpies by 0.08 eV per atom and volumes by 1.9% on average. Its competing phases and elements may have used any of our builds. Put on one zero, their energies agreed within 0.13 meV per atom in nine of ten, but about one magnetic run in fifty ended in another state."}, "notes": ["A learned potential took the relaxation's first steps, and DFT finished it. No distortion of lower symmetry was looked for, except any that an order of spins or orbitals brings, so the crystal may be unstable against one.", "The hull is built from a list of measured and predicted phases of these elements, in the same method. Most of those were relaxed by a learned potential and then loosely by DFT, which in a few left the potential's cell as it was.", "In our tests the cohesive energies of 22 transition metals missed by 0.4 eV per atom on average, and a compound carries its elements' errors in proportion.", "A label such as Br1 counts that element's sites, in the structure's order.", "The formation energy is relative to fcc Ag, hcp Mg and solid Br₂.", "Our list of phases has no other structure of this formula, so none was compared.", "Its gap is called direct or indirect in the zone of the magnetic cell, which is 4 times as large as the crystal's primitive cell and folds its bands.", "r²SCAN+rVV10 can choose the wrong magnetic order, or give one to a crystal that really has none."], "caution": "Some of these results are doubtful; see the notes after them.", "values": {"formation_energy_eV_per_atom": -0.989, "energy_above_hull_meV_per_atom": 21, "cohesive_energy_eV_per_atom": 2.81, "band_gap_eV": 0.29, "gap_is_direct": false, "least_direct_gap_eV": 0.43, "density_g_per_cm3": 4.6, "volume_Å3_per_atom": 27.17, "magnetic_order": "antiferromagnetic", "kind_of_order_is_decided_in_this_method": true, "net_moment_μB_per_formula_unit": 0.0, "dimensions_of_bonding": 2, "is_polar": false, "nearest_neighbours_Å": {"Ag–Br": 2.61, "Mg–Br": 2.61}, "neighbours": {"Ag": "6 Br (2 at 2.61, 2 at 2.64 and 2 at 3.04 Å) [AgBr₆ octahedron, uneven bonds, angles 85 to 95°]", "Mg": "6 Br (2 at 2.61, 2 at 2.65 and 2 at 2.77 Å) [MgBr₆ octahedron]", "Br1": "1 Ag at 2.64 Å and 2 Mg at 2.65 and 2.77 Å", "Br2": "2 Ag at 2.61 and 3.04 Å and 1 Mg at 2.61 Å"}, "shortest_distances_of_other_pairs_Å": {"Ag–Mg": 3.75, "Ag–Ag": 3.93, "Mg–Mg": 3.93}, "lowest_mixture_of_other_formulas": [{"formula": "MgBr2", "space_group": "P-3m1", "share_of_atoms": 0.5, "formation_energy_eV_per_atom": -1.71, "structure_is_from": "the Materials Project"}, {"formula": "Ag3Br4", "space_group": "C2/m", "share_of_atoms": 0.389, "formation_energy_eV_per_atom": -0.397, "structure_is_by_analogy": true}, {"formula": "Br2", "share_of_atoms": 0.111}], "energy_above_that_mixture_meV_per_atom": 21}, "structure": {"cell": {"a": 3.926, "b": 6.649, "c": 7.158, "alpha": 63.77, "beta": 76.78, "gamma": 86.22}, "sites": [["Ag", "1a", 0, 0, 0], ["Mg", "1e", 0.5, 0.5, 0], ["Br", "2i", 0.0871, 0.7805, 0.7635], ["Br", "2i", 0.3503, 0.6955, 0.2539]], "relaxed_in": "r²SCAN+rVV10", "before_relaxation": {"source": "a calculated one from the Alexandria database", "space_group": "C2/m", "cell": {"a": 15.48, "b": 3.988, "c": 6.664, "beta": 114.56}, "sites": [["Ag", "2a", 0, 0, 0], ["Mg", "2d", 0, 0.5, 0.5], ["Br", "4i", 0.1068, 0, 0.7709], ["Br", "4i", 0.3873, 0, 0.7031]]}}, "notes_on_the_results": {"notes": ["The crystal's relaxation began in space group C2/m with 6 atoms in the primitive cell, and didn't keep that symmetry.", "Through its 6 Br, Ag shares edges with 2 Ag and 4 Mg. Through its 6 Br, Mg shares edges with 4 Ag and 2 Mg.", "The strongest bonds, judged by their lengths, form layers, and the shortest contact between those is Br–Br at 3.73 Å.", "Against the structure on which the magnetic orders were first compared, the lowest one's relaxation strains the crystal by up to 6.8% and shifts atoms by up to 0.13 Å.", "In r²SCAN+rVV10, a gap as narrow as this crystal's is often half the real one, or less."]}, "run_times": {"relaxation_and_ground_state": ["The learned potential PET-MAD, first guess at the structure, which DFT may not use (6 atoms): 19 s on 4 vCPUs (AMD EPYC).", "r²SCAN+rVV10 single point, 7 runs (6 atoms): from 9 s (60 k-points, spin-polarised) to 24 s (120 k-points, spin-polarised, light settings) on 4 vCPUs (Intel Xeon), summing to 2.0 min.", "r²SCAN+rVV10 single point, 10 runs (spin-polarised, light settings): from 6 s (12 atoms, 64 k-points) to 19 s (24 atoms, 32 k-points) on 16 vCPUs (Intel Xeon), summing to 1.7 min.", "r²SCAN+rVV10 relaxation, 11 runs (spin-polarised): from 22 s (6 atoms, 240 k-points, 10 steps) to 3.9 min (24 atoms, 168 k-points, 5 steps) on 16 vCPUs (Intel Xeon), summing to 13 min.", "r²SCAN+rVV10 single point with band energies, 3 runs (24 atoms, 160 k-points, spin-polarised): from 65 s (bands at 111 k-points) to 1.9 min (bands at 93 k-points) on 16 vCPUs, summing to 4.3 min.", "Together these used 5.2 vCPU-hours."]}}